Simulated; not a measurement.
{"formula": "CdSiAs2", "space_group": "I-42d", "property": "point defect", "of": {"defect": "Si vacancy"}, "method": {"name": "HSE06 supercell at one k-point, with the atoms held where r²SCAN left them after a search in PBEsol, and corrected for its size", "program": "VASP 6.6.1, with our DFT code for the band gap and the permittivities, and pydefect 0.10.1 for the correction", "known_error": "This sort of defect wasn't checked systematically, but donors' levels deeper than 0.1 eV were 0.3 eV from measured ones on average, and anion vacancies' 0.5 eV."}, "notes": ["Charges from +4 to −4 were calculated, in a supercell of 48 atoms whose images lie 10.8 Å apart. There, at one mean-value k-point, away from Γ, VASP relaxed 55 defect structures with PBEsol, and then, with r²SCAN, the best at each charge that the defect held. A relaxation stops, often at its first step in the second functional, once it is predicted to gain under 4 meV more in the first or 8 meV in the second, and that gain is counted. One that runs out of steps may have up to 50 meV left. The size correction (after Kumagai and Oba) uses a static permittivity of 13.5 to 14.1 by axis."], "caution": "Some of these results are doubtful; see the notes after them.", "structure": {"cell": {"a": 5.918, "c": 10.937}, "sites": [["Cd", "4a", 0, 0, 0], ["Si", "4b", 0, 0, 0.5], ["As", "8d", 0.2905, 0.25, 0.125]], "relaxed_in": "r²SCAN", "starting_structure": "a calculated one from the Materials Project"}, "values": {"host_band_gap_eV": 1.43, "further_charges_may_be_stable": true}, "ground_state": {"method": "r²SCAN", "program": "our DFT code", "energy_above_hull_meV_per_atom": 0, "magnetic_order": "none"}, "notes_on_the_results": {"notes": ["VASP then ran HSE06 on eight of the defect's structures and on the perfect cell, with the atoms held. Those are the states that were stable in r²SCAN or might become so, and the hybrid hasn't tested any other charge. The valence-band top is the perfect cell's highest level, moved by r²SCAN's step from its k-point to the true top, and the gap of 1.4 eV is HSE06's by our DFT code.", "As the Fermi level rises through the gap, the defect's charge goes from +2 to 0, then −3, then −4. (+2/0) lies 0.39 eV above the valence-band top and 1.04 eV below the conduction-band bottom. It takes more than one electron at once, but there the charge +1 lies 0.03 eV higher, so near that a negative U isn't shown. (0/−3) lies 1.21 eV above the valence-band top and 0.22 eV below the conduction-band bottom. It takes more than one electron at once (negative U), and there the charge −1 lies 0.09 eV higher and −2 lies 0.19 eV higher. (−3/−4) lies 1.37 eV above the valence-band top and 0.06 eV below the conduction-band bottom.", "Counting from the valence-band top, the study from r²SCAN's energies, in the same gap, has (+2/0) at 0.28 eV; (0/−3) at 1.07 eV; (−3/−4) at 1.33 eV.", "At a charge of −4, its 4 nearest As (at first 2.37 Å away) move about 0.25 Å inwards. At a charge of −3, with one unpaired electron and 54% of the atoms' spin on two As, its 4 nearest As (at first 2.37 Å away) move about 0.25 Å inwards. At a charge of 0, one As atom nearby moves 2.2 Å, into the empty site, and then has 3 As at 2.46 to 2.51 Å. At a charge of +2, one As atom nearby moves 2.1 Å, into the empty site, and then has 3 As at 2.47 Å.", "At a charge of −2 or above, the vacancy's holes can bond the anions around it in many ways. So further starting structures brought those anions together, or moved one towards the empty site. The most promising new structures, if any, were also relaxed in r²SCAN, and count where it finds them clearly lower. A still lower one isn't ruled out. That near the conduction-band bottom, and at so high a charge, (0/−3) and (−3/−4) may not lie in the gap at all, given the error of the correction for the cell's size.", "At a charge of 0 and +2 it has in effect become As on Si's site beside a vacancy of As. No barrier to that change was calculated, so a plain vacancy may persist, with other levels. Only the nearest neighbours are listed, so longer bonds may be left out.", "The remaining notes are on the crystal's structure and ground state.", "At its size, the gap in r²SCAN is typically 20 to 40% too narrow, by our tests, and can be under half the real one."]}, "run_times": {"this_property": ["Our DFT code, r²SCAN single point (8 atoms, 75 k-points): 4 s on 4 vCPUs (AMD EPYC).", "Our DFT code, HSE06 single point with band energies (8 atoms, 75 k-points, bands at 4 k-points): 55 s on 16 vCPUs (Intel Xeon).", "Our DFT code, r²SCAN single point with band energies (8 atoms, 5×5×5 k-mesh, bands at 4 k-points): 9 s on 4 vCPUs (AMD EPYC).", "Our DFT code, r²SCAN DFPT Γ-point phonons, permittivity and Born charges with their ground state (8 atoms, 147 k-points, further k-points of its own for the field's response): 3.1 min on 4 vCPUs (Intel Xeon 6975P-C).", "pydefect, finite-size charge corrections, 66 runs: 2 to 4 s each on 4 vCPUs, summing to 2.3 min.", "Its runs, timed or not, include those on the perfect crystal, and the semilocal search for the defect's structures."]}}